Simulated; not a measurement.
{"formula": "NaH", "space_group": "Fm-3m", "property": "quasiparticle band gap", "method": {"name": "G₀W₀ from r²SCAN, without phonons or spin–orbit coupling", "program": "dft", "known_error": "In our tests on 44 semiconductors without heavy atoms, none an oxide, G₀W₀ from r²SCAN missed the measured band gap by 0.15 eV on average, and was more often too wide."}, "notes": ["Excitons absorb light below this gap: by some tens of meV in a covalent semiconductor, by up to several tenths of an eV in an oxide, and by 1 to 4 eV where molecular ions or separate groups, such as NO₂⁻ or VO₄³⁻, hold them.", "The DFT code gives the quasiparticle levels, and our own scripts extrapolate them in plane waves and k-points and interpolate them onto a denser mesh of k-points."], "caution": "The crystal's structure or ground state is in some doubt; see the notes after the results.", "structure": {"cell": {"a": 4.796}, "sites": [["Na", "4a", 0, 0, 0], ["H", "4b", 0.5, 0.5, 0.5]], "relaxed_in": "r²SCAN", "starting_structure": "a measured one from the Crystallography Open Database"}, "values": {"band_gap_eV": 6.76, "gap_type": "indirect", "valence_top_at": "W", "conduction_bottom_at": "L", "least_direct_gap_eV": 7.67, "least_direct_gap_at": "X", "numerical_error_eV": 0.1, "quasiparticle_weight_at_valence_top": 0.77, "quasiparticle_weight_at_conduction_bottom": 0.83, "gap_between_the_same_states_in_r²SCAN_eV": 4.4, "gap_between_the_same_states_with_bare_exchange_eV": 11.4}, "ground_state": {"method": "r²SCAN", "program": "dft", "energy_above_hull_meV_per_atom": 0, "band_gap_eV": 4.4, "magnetic_order": "none"}, "notes_on_the_results": {"notes": ["On 216 k-points, with the screening and the empty bands cut off at 100 eV, G₀W₀'s gap is an unconverged 6.44 eV. Extrapolating the mesh, from 64 and 216 points, changes that by +0.01 eV. Extrapolating the basis, by runs with harder PAW files and cutoffs of up to 600 eV on a coarser mesh, changes it by +0.31 eV. The numerical error is about ±0.10 eV, mostly from carrying the basis's effect from the coarser mesh to the edge states.", "The remaining notes are on the crystal's structure and ground state.", "Its volume ends 5% smaller than in the measured structure from which it began, which is beyond the usual error."]}, "run_times": {"this_property": ["G₀W₀@r²SCAN quasiparticle energies with their ground state, 6 runs (2 atoms): from 4 s (4×4×4 k-mesh, 68 bands, 100 eV screening cutoff) to 9 s (16 k-points, 267 bands, 260 eV screening cutoff) on 4 vCPUs (Intel Xeon), summing to 39 s.", "r²SCAN single point with band energies (2 atoms, 7×7×7 k-mesh, bands at 13 k-points): 4 s on 4 vCPUs (Intel Xeon).", "Together these used 2.9 vCPU-minutes."]}}